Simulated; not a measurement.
{"formula": "Ho2GeI2", "space_group": "R-3m", "property": "refractive index and optical absorption", "method": {"name": "r²SCAN+rVV10 by independent particles, moved to HSE06's gap, without excitons, local fields, phonons or spin–orbit coupling", "program": "our DFT code", "known_error": "We have no test with 4f electrons held in the core, and in our tests on 54 other crystals with direct gaps over 1.2 eV, it missed the refractive index measured below the gap by 3% on average."}, "notes": ["Local fields would lower the index and the absorption most for light polarised perpendicular to its layers. In our tests on four layered semiconductors, that index less the one within the layers was 0.2 to 0.6 too high, so a large birefringence may be half the real one, and a small one many times too small or of the wrong sign. If p, d or f levels of I form a band edge, spin–orbit coupling mixes them, which can shrink the spread between polarisations. The 4f electrons of Ho are held in the core, so every transition from or to them is missing, and the real crystal can absorb light below these onsets.", "Coordinates of k are in the reciprocal axes of the conventional cell.", "The remaining notes are on the crystal's structure and ground state.", "Ho is calculated as trivalent, with its 4f electrons held in the core, so their moment and levels are left out. Its PAW file is pslibrary's, regenerated with an added f projector that was set by agreement with VASP.", "With spin–orbit coupling a gap in r²SCAN+rVV10 is usually too narrow, so it needn't be nearer the real one than the gap without.", "The ground state's values with spin–orbit coupling are our DFT code's without it, plus the changes that VASP finds in r²SCAN, since our DFT code can't add it with our PAW files that hold 4f electrons in the core."], "caution": "Some of these results are doubtful; see the notes after them.", "values": {"refractive_index_at_long_wavelengths": 3.36, "electronic_permittivity": 11.3, "refractive_index_at_589_nm": 2.86, "refractive_index_at_589_nm_by_polarisation": {"across c": 2.77, "along c": 3.24}, "birefringence_at_long_wavelengths": 0.826, "birefringence_at_589_nm": 0.467, "abbe_number": null, "onset_of_direct_absorption_at_1_per_μm_eV": 0.95, "onset_above_band_gap_eV": 0.46, "onset_of_direct_absorption_at_10_per_μm_eV": 0.98, "direct_absorption_at_589_nm_per_μm": 29, "efficiency_of_an_ideal_solar_cell_0.5_μm_thick_by_direct_absorption_percent": 10.9}, "structure": {"cell": {"a": 4.18, "c": 31.461}, "sites": [["Ho", "6c", 0, 0, 0.3821], ["Ge", "3a", 0, 0, 0], ["I", "6c", 0, 0, 0.2214]], "relaxed_in": "r²SCAN+rVV10", "starting_structure": "a calculated one, made by putting other elements into a structure from the Materials Project or the Crystallography Open Database and relaxing it with the learned potential PET-OMat"}, "ground_state": {"method": "r²SCAN+rVV10", "program": "our DFT code", "energy_above_hull_meV_per_atom": 0, "magnetic_order_without_4f_moments": "none"}, "notes_on_the_results": {"notes": ["Every transition is moved up by 0.23 eV, which makes the least direct gap 0.95 eV, as in HSE06. The band gap in HSE06 is 0.50 eV, and without phonons nothing is absorbed between the two.", "The transition across r²SCAN+rVV10's least direct gap, at the zone-boundary point k = (0.5, 0, 0.5), is allowed: its Kane energy 2|p|²/m is 1.59 eV, as a mean over polarisations (2.4 across c and 0.00 along c).", "Some polarisation reaches 1 per μm at 0.95 eV, and at 1.52 eV all of them do, a spread of 0.56 eV. By axis, it is first reached at 0.95 eV across c and 1.52 eV along c.", "Up to 8 eV, the mean ε₂, smoothed by 0.1 eV, has peaks of 12 at 1.1 eV, 7.7 at 4.7 eV and 10 at 6.2 eV.", "Light of 589 nm lies above the direct gap, so the index there is the real part of a complex one, which we haven't tested and which can change fast with the wavelength. The mean index doesn't rise from 656 nm to 486, where it is 2.77 and 2.27, so it has no Abbe number.", "Sunlight (AM1.5G) offers 66.7 mA/cm² above the band gap of 0.50 eV, of which a film 500 nm thick on a mirror, with no reflection at its front, absorbs 50.7 by direct transitions. With only the radiative loss of a perfect absorber with that gap, a film's efficiency would be 10.9%.", "Spin–orbit coupling, which is left out, may take much of so narrow a gap or invert it, which would make this spectrum's edge false.", "The onsets share the error of HSE06's gap. We have no test on a narrow gap among heavy atoms with 4f electrons in the core, and in our tests on 56 compounds of Tl, Pb or Bi, HSE06 without spin–orbit coupling missed the measured gap by 0.5 eV on average, and was usually too wide.", "The remaining notes are on the crystal's structure and ground state.", "Learned potentials relaxed some other structures of this formula and put them higher, and DFT didn't calculate them, so one may still be lower.", "The ground state's band edges weren't searched for again with spin–orbit coupling, so its gap with that may be too wide.", "In r²SCAN+rVV10, a gap as narrow as this crystal's is often half the real one, or less."]}, "run_times": {"this_property": ["Our DFT code, HSE06 single point with band energies (5 atoms, 100 k-points, bands at 2 k-points): 51 s on 16 vCPUs (Intel Xeon).", "Our DFT code, r²SCAN+rVV10 single point with independent-particle optics (5 atoms, 338 k-points, 169-point k-mesh for the optics, 74 bands, k·p interpolation between the k-points): 44 s on 4 vCPUs (Intel Xeon).", "Our DFT code, r²SCAN+rVV10 single point with independent-particle optics (5 atoms, 338 k-points, 1 k-point for the optics, 19 empty bands): 25 s on 4 vCPUs (Intel Xeon).", "Together these used 18 vCPU-minutes."]}}